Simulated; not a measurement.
{"material": "LaSe on Si(111)", "family": "metallic compounds on silicon and germanium", "design": {"semiconductor": "Si", "face": "(111)", "contact": "LaSe"}, "name": "LaSe on Si(111)", "semiconductor": "Si", "semiconductor_face": "(111)", "contact": "LaSe", "contact_structure": "relaxed from COD 1539378", "contact_space_group": "Fm-3m", "spin": "none, so any magnetic order is left out", "terminating_element": null, "segregated_element": null, "method": "Periodic cells of alternating semiconductor and contact, each with two interfaces and its own orientation of the contact, which takes the strain. The learned potential PET-MAD chose each cell's endings and arrangement. Our DFT code then relaxed all but the semiconductor's middle in r²SCAN (PAW, 480 eV). A barrier joins r²SCAN's Fermi level to the bulk's HSE06 band edges through the electrostatic potential in that middle, with spin–orbit coupling in the valence edge. It and the interface energy are means of the cell's two interfaces. The interface energy is against the bulk semiconductor and the strained contact, whose strain energy is the learned potential's, at the chemical potentials given, which are in the middle of any range that is left free, and against the pure element for any added atoms. That with no reservoir has each cell at the potentials that favour it least, of those that the two crystals allow. A relaxation has settled once its forces are under 0.12 eV/Å and the next step promises under 0.03 eV, or once they are under 0.35 eV/Å and two steps have gained under 0.03 eV.", "check_against_measurements": {"summary": "This method failed its comparison with measurements on such contacts. Against published barriers of 12 compound contacts on Si and Ge, half of them sputtered nitrides and most with one reading, it was 0.30 eV off (root mean square). The difference between two contacts was 0.36 eV off, which is worse than the 0.26 eV of predicting none, and had the right sign in only 7 of 18 pairs that differ by 0.2 eV or more. Three of the nitrides, including the worst miss, had an amorphous layer at the interface, which the calculation lacks, but it fails without them too. SiGe and interface energies are unchecked. So these values are this method's, and aren't known to be a real contact's.", "properties": {}}, "notes": ["with one cell, the barrier is that of the arrangement found, and another search could give a different one", "every interface is clean and at 0 K; the search lets the outer 3 to 4 Å of each crystal mix, which for a reactive metal can take up most or all of the contact, as that may be only 11 Å thick", "the search is short and can miss the lowest arrangement, and the barriers have no image lowering or band bending", "the k-mesh is shifted to leave out the zone's centre, so states at a band's very edge aren't sampled; a negative barrier means that the Fermi level lies in the band, and its size is rough", "VASP supplied the band edges' small steps from the k-mesh to the true extrema, and the spin–orbit shift"], "electron_barrier_eV": 0.8, "hole_barrier_eV": 0.32, "hse06_band_gap_eV": 1.12, "interface_energy_J_per_m2": 0.76, "interface_energy_with_no_reservoir_J_per_m2": 1.11, "values_are": "means over the cells", "cells_without_a_result": 0, "barrier_standard_error_eV": 0.14, "barrier_standard_error_is": "from the 0.14 eV by which such a contact's cells usually scatter", "chemical_potentials_against_the_elements_eV": {"Si": 0.0, "La": -2.26, "Se": -2.26}, "cells": [{"contact_face": "(111)", "contact_strains_percent": [2.9, 2.9], "area_angstrom2": 51.3, "formula": "La13Se12Si64", "electron_barrier_eV": 0.8, "hole_barrier_eV": 0.32, "interface_energy_J_per_m2": 0.76, "k_mesh": [4, 4, 1], "largest_force_eV_per_angstrom": 0.089, "relaxation_settled": true, "thickest_mixed_layer_angstrom": 0.0, "contact_atoms": 25, "contact_atoms_over_3.6_angstrom_from_the_semiconductors": 21, "structure_from_the_learned_potential": {"lattice_angstrom": [[7.693, 0.0, 0.0], [-3.846, 6.662, 0.0], [5.1, -2.231, 41.001]], "species": ["Se", "Se", "Se", "La", "La", "Si", "Si", "Si", "Si", "Si", "Si", "Si", "Si", "Si", "Si", "Si", "Si", "Si", "Si", "Si", "Si", "Si", "Si", "Si", "Si", "Si", "Si", "Si", "Si", "Si", "Si", "Si", "Si", "Si", "Si", "Si", "Si", "Si", "Si", "Si", "Si", "Si", "Si", "Si", "Si", "Si", "Si", "Si", "Si", "Si", "Si", "Si", "Si", "Si", "Si", "Si", "Si", "Si", "Si", "Si", "Si", "Si", "Si", "Si", "Si", "Si", "Si", "Si", "Si", "La", "La", "Se", "Se", "Se", "La", "La", "La", "Se", "Se", "Se", "La", "La", "La", "Se", "Se", "Se", "La", "La", "La"], "cartesian_positions_angstrom": [[-2.484, 4.529, -15.401], [1.203, 2.266, -15.4], [1.317, 6.593, -15.397], [-3.835, 6.679, -13.662], [0.014, 4.461, -13.42], [3.853, 2.225, -11.619], [-0.008, 2.199, -11.42], [1.974, 5.567, -11.418], [-1.938, 5.587, -11.415], [1.978, 3.3, -10.65], [5.715, 3.316, -10.648], [3.868, 0.067, -10.649], [-3.833, 6.675, -10.492], [1.918, 3.34, -8.277], [-1.909, 3.342, -8.276], [0.009, 6.653, -8.276], [3.853, 6.668, -8.166], [0.005, 4.443, -7.471], [5.757, 1.126, -7.465], [1.95, 1.124, -7.465], [3.851, 4.423, -7.466], [1.923, 1.11, -5.104], [0.0, 4.442, -5.104], [5.77, 1.11, -5.104], [3.846, 4.442, -5.104], [3.846, 2.221, -4.318], [1.923, 5.552, -4.318], [0.0, 2.221, -4.318], [-1.923, 5.552, -4.318], [3.846, 2.221, -1.963], [1.923, 5.552, -1.963], [0.0, 2.221, -1.963], [-1.923, 5.552, -1.963], [-1.923, 3.331, -1.178], [-3.846, 6.662, -1.178], [1.923, 3.331, -1.178], [0.0, 6.662, -1.178], [-1.923, 3.331, 1.178], [-3.846, 6.662, 1.178], [1.923, 3.331, 1.178], [0.0, 6.662, 1.178], [0.0, 4.442, 1.963], [1.923, 1.11, 1.963], [3.846, 4.442, 1.963], [5.77, 1.11, 1.963], [0.0, 4.442, 4.318], [1.923, 1.11, 4.318], [3.846, 4.442, 4.318], [5.77, 1.11, 4.318], [1.923, 5.552, 5.104], [3.846, 2.221, 5.104], [-1.923, 5.552, 5.104], [0.0, 2.221, 5.104], [-1.949, 5.538, 7.463], [3.843, 2.241, 7.463], [1.936, 5.536, 7.463], [-0.006, 2.216, 7.472], [-0.007, 6.66, 8.163], [1.908, 3.32, 8.277], [-1.919, 3.325, 8.279], [-0.009, 0.004, 8.279], [3.833, 0.0, 10.489], [1.968, 3.35, 10.649], [5.708, 3.372, 10.65], [3.819, 6.595, 10.653], [1.93, 1.075, 11.411], [-0.0, 4.477, 11.412], [5.718, 1.105, 11.412], [3.829, 4.435, 11.631], [-0.014, 2.224, 13.408], [3.829, 0.003, 13.658], [2.483, 2.165, 15.391], [-1.209, 4.419, 15.393], [6.37, 0.097, 15.395], [5.087, 2.278, 17.091], [1.322, 4.444, 17.091], [1.231, -0.038, 17.089], [3.828, 0.008, 18.762], [-0.016, 2.228, 18.762], [3.83, 4.451, 18.804], [-1.295, 4.448, 20.496], [6.392, 0.011, 20.496], [2.547, 2.228, 20.497], [5.11, 2.232, 22.236], [1.267, 4.452, 22.236], [1.265, 0.008, 22.193], [3.775, 0.016, 23.899], [0.006, 2.181, 23.899], [3.86, 4.498, 23.901]]}, "structure_relaxed_in_r2scan": {"lattice_angstrom": [[7.693, 0.0, 0.0], [-3.846, 6.662, 0.0], [5.105, -2.222, 41.002]], "species": ["Se", "Se", "Se", "La", "La", "Si", "Si", "Si", "Si", "Si", "Si", "Si", "Si", "Si", "Si", "Si", "Si", "Si", "Si", "Si", "Si", "Si", "Si", "Si", "Si", "Si", "Si", "Si", "Si", "Si", "Si", "Si", "Si", "Si", "Si", "Si", "Si", "Si", "Si", "Si", "Si", "Si", "Si", "Si", "Si", "Si", "Si", "Si", "Si", "Si", "Si", "Si", "Si", "Si", "Si", "Si", "Si", "Si", "Si", "Si", "Si", "Si", "Si", "Si", "Si", "Si", "Si", "Si", "Si", "La", "La", "Se", "Se", "Se", "La", "La", "La", "Se", "Se", "Se", "La", "La", "La", "Se", "Se", "Se", "La", "La", "La"], "cartesian_positions_angstrom": [[-2.492, 4.531, -15.421], [1.186, 2.252, -15.417], [1.33, 6.57, -15.423], [-3.844, 6.673, -13.61], [0.015, 4.439, -13.32], [3.864, 2.224, -11.692], [0.006, 2.201, -11.392], [1.964, 5.561, -11.399], [-1.936, 5.58, -11.394], [2.009, 3.289, -10.647], [5.706, 3.303, -10.647], [3.863, 0.087, -10.651], [-3.837, 6.671, -10.493], [1.919, 3.338, -8.279], [-1.907, 3.342, -8.279], [0.008, 6.652, -8.281], [3.85, 6.665, -8.159], [0.004, 4.445, -7.467], [5.75, 1.128, -7.466], [1.95, 1.124, -7.466], [3.85, 4.419, -7.465], [1.923, 1.11, -5.104], [0.0, 4.442, -5.104], [5.77, 1.11, -5.104], [3.846, 4.442, -5.104], [3.846, 2.221, -4.318], [1.923, 5.552, -4.318], [0.0, 2.221, -4.318], [-1.923, 5.552, -4.318], [3.846, 2.221, -1.963], [1.923, 5.552, -1.963], [0.0, 2.221, -1.963], [-1.923, 5.552, -1.963], [-1.923, 3.331, -1.178], [-3.846, 6.662, -1.178], [1.923, 3.331, -1.178], [0.0, 6.662, -1.178], [-1.923, 3.331, 1.178], [-3.846, 6.662, 1.178], [1.923, 3.331, 1.178], [0.0, 6.662, 1.178], [0.0, 4.442, 1.963], [1.923, 1.11, 1.963], [3.846, 4.442, 1.963], [5.77, 1.11, 1.963], [0.0, 4.442, 4.318], [1.923, 1.11, 4.318], [3.846, 4.442, 4.318], [5.77, 1.11, 4.318], [1.923, 5.552, 5.104], [3.846, 2.221, 5.104], [-1.923, 5.552, 5.104], [0.0, 2.221, 5.104], [-1.951, 5.539, 7.465], [3.842, 2.244, 7.464], [1.941, 5.534, 7.466], [-0.005, 2.217, 7.468], [-0.005, 6.661, 8.154], [1.906, 3.321, 8.276], [-1.92, 3.326, 8.276], [-0.01, 0.009, 8.279], [3.834, -0.002, 10.487], [1.984, 3.362, 10.643], [5.681, 3.379, 10.644], [3.826, 6.574, 10.648], [1.93, 1.084, 11.387], [-0.008, 4.468, 11.387], [5.727, 1.105, 11.391], [3.825, 4.438, 11.694], [-0.02, 2.232, 13.313], [3.84, -0.0, 13.602], [2.487, 2.144, 15.415], [-1.191, 4.424, 15.411], [6.356, 0.107, 15.419], [5.1, 2.273, 17.119], [1.311, 4.437, 17.116], [1.232, -0.049, 17.113], [3.832, -0.001, 18.76], [-0.018, 2.225, 18.761], [3.824, 4.439, 18.807], [-1.309, 4.437, 20.498], [6.406, 0.017, 20.499], [2.549, 2.228, 20.499], [5.115, 2.229, 22.236], [1.265, 4.455, 22.237], [1.274, 0.015, 22.189], [3.787, 0.017, 23.881], [-0.002, 2.182, 23.877], [3.866, 4.503, 23.883]]}}], "notes_on_the_results": {"notes": ["the search could add or remove atoms at the chemical potentials given, as if from a reservoir, and the interface energy includes what that gained; had the two crystals been their only source, with pure elements left over, the same cells would give 1.11 J/m², or less if those elements reacted in turn"]}, "run_times": ["structure search with the learned potential PET-MAD (89 atoms): 422 s on 16 vCPUs (AMD EPYC).", "r²SCAN relaxation in our DFT code (89 atoms): 50 s on 16 vCPUs (AMD EPYC).", "r²SCAN single point in our DFT code (89 atoms): 153 s on 16 vCPUs (AMD EPYC)."]}